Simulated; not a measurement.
{"formula": "AgIn2AsTe2", "space_group": "I-4m2", "property": "Raman spectrum", "method": {"name": "harmonic modes at Γ, from force constants by displacements in r²SCAN+rVV10, and Born charges and Raman tensors by perturbation theory in r²SCAN, with Placzek's formula for a powder's areas at 532 nm and 300 K, off resonance", "program": "The DFT code, with our own scripts for the modes, their symmetries and their areas", "known_error": "In our tests on 40 insulators, half of 110 measured Raman lines were met within 1.4%, and nine in ten within 7%."}, "notes": ["Strongest means of largest area. Widths aren't calculated, and a narrow line may stand taller.", "Only a few kinds of bond are examined in naming a mode's motion, so it may also stretch others.", "Stability away from Γ wasn't calculated.", "The remaining notes are on the crystal's structure and ground state.", "r²SCAN+rVV10 puts Cu's and Ag's filled d levels too high, so such a compound's gap is typically 0.6 to 1.1 eV too narrow, and can close.", "With spin–orbit coupling a gap in r²SCAN+rVV10 is usually too narrow, so it needn't be nearer the real one than the gap without."], "caution": "Some of these results are doubtful; see the notes after them.", "values": {"lines_allowed_by_symmetry": 10, "strongest_line_cm-1": null, "strongest_line_percent_of_area": null, "strongest_line_efficiency_1e-9_per_cm_per_sr": null, "total_efficiency_1e-9_per_cm_per_sr": null, "lines": [{"frequency_cm-1": 26, "symmetry": "E", "area_percent_of_strongest": null, "kinetic_energy_and_motion": "Ag 39%, Te 33%, In 21%"}, {"frequency_cm-1": 47, "symmetry": "E", "area_percent_of_strongest": null, "kinetic_energy_and_motion": "In 63%, Te 23%"}, {"frequency_cm-1": 99, "symmetry": "A1", "area_percent_of_strongest": null, "kinetic_energy_and_motion": "Te 65%, In 35%"}, {"frequency_cm-1": 103, "symmetry": "B2", "area_percent_of_strongest": null, "kinetic_energy_and_motion": "Ag 74%; stretches Ag–Te"}, {"frequency_cm-1": 133, "symmetry": "E", "area_percent_of_strongest": null, "kinetic_energy_and_motion": "Te 55%, Ag 44%; stretches Ag–Te"}, {"frequency_cm-1": 150, "symmetry": "B2", "area_percent_of_strongest": null, "kinetic_energy_and_motion": "Te 60%, As 16%; stretches Ag–Te"}, {"frequency_cm-1": 161, "symmetry": "E", "area_percent_of_strongest": null, "kinetic_energy_and_motion": "Te 51%, In 49%"}, {"frequency_cm-1": 184, "symmetry": "A1", "area_percent_of_strongest": null, "kinetic_energy_and_motion": "In 65%, Te 35%"}, {"frequency_cm-1": 207, "symmetry": "B2", "area_percent_of_strongest": null, "kinetic_energy_and_motion": "As 62%, In 36%; stretches In–As"}, {"frequency_cm-1": 208, "symmetry": "E", "area_percent_of_strongest": null, "kinetic_energy_and_motion": "As 68%, In 32%; stretches In–As"}], "optical_modes_by_where_symmetry_allows_them": {"Raman": "2A1", "Raman and infrared": "3B2 + 5E"}, "mean_electronic_permittivity": null}, "structure": {"cell": {"a": 4.424, "c": 19.355}, "sites": [["Ag", "2a", 0, 0, 0], ["In", "4e", 0, 0, 0.326], ["As", "2c", 0, 0.5, 0.25], ["Te", "4f", 0, 0.5, 0.585]], "relaxed_in": "r²SCAN+rVV10", "starting_structure": "a calculated one, made by putting other elements into a structure from the Materials Project or the Crystallography Open Database and relaxing it with the learned potential PET-OMat"}, "ground_state": {"method": "r²SCAN+rVV10", "program": "dft", "energy_above_hull_meV_per_atom": 12, "magnetic_order": "none"}, "notes_on_the_results": {"notes": ["In r²SCAN+rVV10 the crystal has almost no gap, so any laser would be in resonance.", "In r²SCAN+rVV10 the least direct gap is only 0.12 eV, under our limit of 0.3 eV, below which the response to a field may not be converged.", "In r²SCAN+rVV10 the least direct gap is only 0.12 eV, under our limit of 0.7 eV, below which a response of third order depends strongly on the gap, and may not be converged. So the lines' areas, the permittivity and any longitudinal frequency are unsettled, and nothing that rests on them counts as a value.", "Its lines under 50 cm⁻¹ aren't counted among the strongest, in the shares or in the efficiencies. They lie close to the laser's own line, and their areas go nearly as the inverse square of an unsure frequency. As calculated, and in percent of the strongest line above 50 cm⁻¹, those areas are 6 at 26 and 12 at 47 cm⁻¹.", "By the unsettled areas, the line of largest area above 50 cm⁻¹, at 184 cm⁻¹ and of symmetry A1, has an efficiency of 128734 × 10⁻⁹ per cm and steradian, and 60% of the area of all the transverse lines above 50 cm⁻¹. Together, they have 215152 × 10⁻⁹ per cm and steradian.", "In the vibration at 184 cm⁻¹, with the largest move of an atom taken as 0.1 Å, the first-order changes of length include +0.06 Å for In–As (2.66 Å long), +0.04 Å for Ag–Te (2.76 Å long) and −0.10 Å for In–Te (2.80 Å long).", "With a least direct gap of only 0.12 eV in r²SCAN+rVV10, the Raman strengths are rough, and in our test a gap of 1.2 eV gave ZnO the wrong strongest line. They grow fast as a gap narrows, so any error in the gap shows in them, and a laser of 2.33 eV that is near the real gap, or above it, gives other strengths, by resonance.", "Polar modes are given at their transverse frequencies, with only the Raman area that is scattered within about 15 cm⁻¹ of those. Their longitudinal and oblique waves scatter at other frequencies, up to 217 cm⁻¹, and are left out of the lines, the total and the shares.", "Spin–orbit coupling, which this spectrum leaves out, closes the crystal's calculated gap, and if it closes the real one these values don't hold."]}, "run_times": {"this_property": ["r²SCAN+rVV10 finite-difference Γ-point phonons with their ground state, 2 runs (6 atoms): 61 s (243 k-points) and 2.4 min (800 k-points) on 16 vCPUs (AMD EPYC).", "r²SCAN DFPT permittivity and Born charges with their ground state (6 atoms, 243 k-points, 3,087-point k-mesh for the density and further k-points of its own for the field's response): 55 s on 16 vCPUs (AMD EPYC).", "r²SCAN DFPT Raman tensors and χ⁽²⁾ with their ground state (6 atoms, 5×5×5 k-mesh, 11×11×11 k-mesh for the density and further k-points of its own for the field's response): 16 min on 16 vCPUs (AMD EPYC).", "Together these used 5.4 vCPU-hours."]}}